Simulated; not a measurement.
{"formula": "Ni31Si12", "space_group": "P321", "property": "relaxed structure and ground state", "method": {"name": "BEEF-vdW", "program": "VASP 6.6.1", "in_general": "The crystal is relaxed with density functional theory in VASP, a plane-wave PAW code, using BEEF-vdW, a nonlocal van der Waals functional that was trained on molecules, solids and surfaces, with spin. DFT starts from a learned potential's guess (PET-MAD or PET-OMat) where that lies near the starting structure, and from the starting structure too where the guess goes far. A few collinear magnetic orders are tried wherever a moment survives, and the relaxation keeps the starting symmetry unless such an order lowers it. All this is at 0 K, for perfectly ordered crystals, without zero-point energy, spin–orbit coupling or a Hubbard U. VASP gives the energies, forces and stresses, and our own optimiser moves the atoms and the cell, with the stress corrected for the finite cutoff."}, "structure": {"cell": {"a": 6.697, "c": 12.346}, "sites": [["Ni", "1a", 0, 0, 0], ["Ni", "2c", 0, 0, 0.4031], ["Ni", "2d", "1/3", "2/3", 0.0659], ["Ni", "2d", "1/3", "2/3", 0.5732], ["Ni", "6g", 0.0349, 0.3575, 0.1947], ["Ni", "6g", 0.0378, 0.7024, 0.6978], ["Ni", "6g", 0.0626, 0.6921, 0.9037], ["Ni", "6g", 0.0806, 0.4136, 0.4048], ["Si", "2c", 0, 0, 0.2075], ["Si", "2d", "1/3", "2/3", 0.2734], ["Si", "2d", "1/3", "2/3", 0.7759], ["Si", "3e", 0.3509, 0, 0], ["Si", "3f", 0.6815, 0, 0.5]], "relaxed_in": "BEEF-vdW", "starting_structure": "a measured one from the Crystallography Open Database", "before_relaxation": {"space_group": "P321", "cell": {"a": 6.671, "c": 12.288}, "sites": [["Ni", "1a", 0, 0, 0], ["Ni", "2c", 0, 0, 0.4049], ["Ni", "2d", "1/3", "2/3", 0.0667], ["Ni", "2d", "1/3", "2/3", 0.5717], ["Ni", "6g", 0.034, 0.358, 0.1935], ["Ni", "6g", 0.038, 0.702, 0.6983], ["Ni", "6g", 0.064, 0.691, 0.9046], ["Ni", "6g", 0.079, 0.413, 0.4036], ["Si", "2c", 0, 0, 0.213], ["Si", "2d", "1/3", "2/3", 0.274], ["Si", "2d", "1/3", "2/3", 0.775], ["Si", "3e", 0.349, 0, 0], ["Si", "3f", 0.682, 0, 0.5]]}}, "values": {"volume_Å3_per_atom": 11.15, "density_g_per_cm3": 7.47, "formation_energy_eV_per_atom": -0.46, "band_gap_eV": 0.0, "magnetic_order": "none"}, "measured": ["Measured at an unlisted temperature: a = 6.671 Å and c = 12.288 Å (Frank and Schubert, Acta Crystallographica B 27, 916, 1971; COD 2106046). The relaxed volume is 1.3% larger. In the measured cell, the relaxed fractional coordinates put every atom within 0.07 Å of its measured place."], "notes_on_the_results": {"notes": ["Relaxed Ni₃₁Si₁₂: space group P321, 43 atoms in the primitive cell, 11.15 Å³ per atom, 7.47 g/cm³", "Neighbours: Ni1 has 5 Si (3 at 2.35 and 2 at 2.56 Å) and 6 Ni at 2.59 Å. Ni2 has 7 Ni (1 at 2.39, 3 at 2.47 and 3 at 2.54 Å) and 4 Si (1 at 2.41 and 3 at 2.45 Å). Ni3 has 4 Si (3 at 2.32 and 1 at 2.56 Å) and 9 Ni (3 at 2.56, 3 at 2.58 and 3 at 2.76 Å). Ni4 has 4 Si (3 at 2.46 and 1 at 2.50 Å) and 9 Ni (3 at 2.56, 3 at 2.61 and 3 at 2.68 Å). Ni5 has 4 Si at 2.26 to 2.42 Å and 8 Ni at 2.47 to 2.72 Å [anticuboctahedron]. Ni6 has 4 Si at 2.32 to 2.50 Å and 9 Ni at 2.47 to 2.83 Å. Ni7 has 4 Si at 2.33 to 2.68 Å and 8 Ni at 2.47 to 2.76 Å. Ni8 has 3 Si (1 at 2.31, 1 at 2.35 and 1 at 2.42 Å) and 8 Ni at 2.53 to 2.83 Å. Si1 has 11 Ni at 2.29 to 2.68 Å. Si2 and Si3 have 10 Ni at 2.26 to 2.56 Å. Si4 has 9 Ni at 2.32 to 2.42 Å. Si5 has 10 Ni at 2.31 to 2.46 Å. The shortest Si–Si distance is 3.48 Å.", "Formation energy: −0.460 eV per atom, from ferromagnetic fcc Ni (space group Fm-3m) and Si (space group Fd-3m).", "Magnetism: no moments. No lower state came from starting with parallel spins.", "Band gap (BEEF-vdW): none, so it is a metal. The density of states at the Fermi level, averaged over about 0.1 eV, is 0.62 per eV per atom."]}, "run_times": {"this_calculation": ["The learned potential PET-OMat, first guess at the structure, which DFT may not use (43 atoms): 7 s on 4 vCPUs (AMD EPYC).", "VASP, BEEF-vdW single point, 4 runs (43 atoms): from 6.8 min (18 k-points, spin-polarised, light settings) to 24 min (144 k-points) on 32 vCPUs, summing to 59 min.", "The learned potential PET-OMat, finite-difference Hessian to precondition DFT's relaxation (43 atoms): 14 s on 4 vCPUs (AMD EPYC).", "VASP, BEEF-vdW relaxation (43 atoms, 75 k-points, 11 steps): 65 min on 32 vCPUs (Intel Xeon).", "VASP, BEEF-vdW single point with band energies (43 atoms, 144 k-points, bands at 38 k-points): 48 min on 32 vCPUs (AMD EPYC).", "Together these used 91 vCPU-hours."]}}